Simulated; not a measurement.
{"series": "Sharp joins with W(110)", "what_changes": "the other conductor, and with it the match of the lattices", "about": "These values are gathered from the members' own records, and the series may have further members that aren't given here. A pair of members is compared in the methods that have both. The methods disagree on it if two put it in opposite orders, each by more than any stated margin, and it's otherwise too close to tell if one is within that margin. Signs are counted likewise. A percentage is null where the mean size is within the margin. Agreement between methods doesn't show that they're right.", "quantities": [{"quantity": "the specific resistance at 300 K, in fΩ m²"}, {"quantity": "the work of adhesion (the least, where several interfaces were parted), in J/m²", "methods_and_checks": ["Plane-wave DFT, at 0 K, with the other methods as single points. Works of adhesion missed our lab check, on 12 similar pairs, nearly all with Cu. Clean cells at 0 K differed from the measurements, most of which were made hot, by 99% of their size on average (10 too high)."], "members": [{"member": "Cu(111)", "note": "9:7 cells of Cu:W, with their closest rows 7° apart and strains of up to 1.3%.", "r²SCAN": 3.84, "PBEsol": 4.06, "RPBE": 3.1}, {"member": "Ag(111)", "note": "14:15 cells of Ag:W, with their closest rows 0° apart and strains of up to 1.6%.", "r²SCAN": 2.66, "PBEsol": 2.98, "RPBE": 2.06}, {"member": "Al(111)", "note": "14:15 cells of W:Al, with their closest rows 11° apart and strains of up to 1.6%.", "r²SCAN": 4.05, "PBEsol": 4.15, "RPBE": 3.48}, {"member": "Al-terminated CuAl2(110)", "note": "11:4 cells of W:CuAl2, with their closest rows 13° apart and strains of up to 2.3%. The given form has 12 atoms added to the upper CuAl2's perfect face. That takes diffusion, so a real interface needn't reach it. ", "r²SCAN": 4.01, "PBEsol": 4.07, "RPBE": 3.34}, {"member": "Al3Nb(112)", "note": "12:3 cells of W:Al3Nb, with their closest rows 0° apart and strains of up to 1.0%.", "r²SCAN": 4.43, "PBEsol": 4.56, "RPBE": 3.83}, {"member": "Al3Sc(111)", "note": "12:3 cells of W:Al3Sc, with their closest rows 0° apart and strains of up to 2.6%.", "r²SCAN": 4.06, "PBEsol": 4.17, "RPBE": 3.47}, {"member": "Al3Ti(112)", "note": "12:3 cells of W:Al3Ti, with their closest rows 0° apart and strains of up to 1.1%.", "r²SCAN": 4.44, "PBEsol": 4.57, "RPBE": 3.85}, {"member": "Al3Zr(114)", "note": "16:2 cells of W:Al3Zr, with their closest rows 15° apart and strains of up to 1.6%.", "r²SCAN": 3.82, "PBEsol": 3.94, "RPBE": 3.27}, {"member": "Au(111)", "note": "14:15 cells of Au:W, with their closest rows 0° apart and strains of up to 1.3%.", "r²SCAN": 3.21, "PBEsol": 3.52, "RPBE": 2.55}, {"member": "B2 RuSi(110)", "note": "11:6 cells of W:RuSi, with their closest rows 9° apart and strains of up to 2.1%.", "r²SCAN": 4.06, "PBEsol": 4.33, "RPBE": 3.48}, {"member": "C54 TiSi2(001)", "note": "11:4 cells of W:TiSi2, with their closest rows 12° apart and strains of up to 1.7%.", "r²SCAN": 4.32, "PBEsol": 4.5, "RPBE": 3.73}, {"member": "Co(0001)"}, {"member": "CoAl(110)"}, {"member": "CoSi(001)", "note": "8:3 cells of W:CoSi, with their closest rows 10° apart and strains of up to 1.9%.", "r²SCAN": 3.93, "PBEsol": 4.27, "RPBE": 3.42}, {"member": "CuAl(010)", "note": "19:2 cells of W:CuAl, with their closest rows 2° apart and strains of up to 0.4%.", "r²SCAN": 3.8, "PBEsol": 3.93, "RPBE": 3.2}, {"member": "Ir(111)", "note": "14:15 cells of W:Ir, with their closest rows 11° apart and strains of up to 1.4%.", "r²SCAN": 5.54, "PBEsol": 5.75, "RPBE": 4.75}, {"member": "Ir2Si-terminated IrSi(101)", "note": "15:4 cells of W:IrSi, with their closest rows 0° apart and strains of up to 2.4%.", "r²SCAN": 4.29, "PBEsol": 4.55, "RPBE": 3.61}, {"member": "IrAl(110)", "note": "4:2 cells of W:IrAl, with their closest rows 0° apart and strains of up to 2.9%.", "r²SCAN": 5.12, "PBEsol": 5.22, "RPBE": 4.35}, {"member": "Mo(110)", "note": "4:4 cells of Mo:W, with their closest rows 0° apart and strains of up to 0.3%.", "r²SCAN": 6.59, "PBEsol": 6.74, "RPBE": 5.77}, {"member": "Mo-terminated Mo3Al(001)", "note": "14:4 cells of W:Mo3Al, with their closest rows 0° apart and strains of up to 2.6%. The first layers of the lower W and the upper Mo3Al interlock, with mean heights under 0.5 Å apart, so that interface has one mixed layer.", "r²SCAN": 4.9, "PBEsol": 5.12, "RPBE": 4.26}, {"member": "Mo-terminated Mo3Si(001)", "note": "20:6 cells of W:Mo3Si, with their closest rows 10° apart and strains of up to 1.7%. The first layers of the lower W and the upper Mo3Si interlock, with mean heights under 0.5 Å apart, so that interface has one mixed layer. The upper Mo3Si is partly rebuilt. In each repeat 2 Mo sites, up to 1.2 Å beneath its perfect face, have no such atom within 0.8 Å. The nearest Mo to the worst of them is 1.58 Å away, at about the same depth.", "r²SCAN": 5.24, "PBEsol": 5.46, "RPBE": 4.6}, {"member": "Mo2N(001)", "note": "3:8 cells of Mo2N:W, with their closest rows of metal atoms 8° apart and strains of up to 2.7%. The nitride's face has taken one more formula unit and rebuilt, with some or all of its N beneath its outer metal plane. Both count as its first layer, so the two facing metal planes are 0.2 to 0.4 Å closer than the spacing that is given.", "r²SCAN": 4.05, "PBEsol": 4.16, "RPBE": 3.4}, {"member": "MoSi2(110)", "note": "10:4 cells of W:MoSi2, with their closest rows 4° apart and strains of up to 0.6%.", "r²SCAN": 4.51, "PBEsol": 4.78, "RPBE": 3.95}, {"member": "N-terminated TiN(111)", "note": "9:10 cells of TiN:W, with their closest rows of metal atoms 0° apart and strains of up to 0.9%.", "r²SCAN": 4.47, "PBEsol": 5.46, "RPBE": 3.74}, {"member": "N-terminated rock-salt TaN(111)", "note": "5:6 cells of TaN:W, with their closest rows of metal atoms 19° apart and strains of up to 1.0%.", "r²SCAN": 2.53, "PBEsol": 3.08, "RPBE": 1.88}, {"member": "Nb(110)", "note": "4:4 cells of Nb:W, with their closest rows 0° apart and strains of up to 2.1%.", "r²SCAN": 6.06, "PBEsol": 6.23, "RPBE": 5.33}, {"member": "NbSi2(0001)", "note": "11:4 cells of W:NbSi2, with their closest rows 11° apart and strains of up to 2.1%.", "r²SCAN": 4.47, "PBEsol": 4.71, "RPBE": 3.9}, {"member": "Ni2Al3(11-20)", "note": "9:2 cells of W:Ni2Al3, with their closest rows 12° apart and strains of up to 1.6%.", "r²SCAN": 3.95, "PBEsol": 4.09, "RPBE": 3.35}, {"member": "Ni2Si(010)", "note": "9:2 cells of W:Ni2Si, with their closest rows 6° apart and strains of up to 2.1%.", "r²SCAN": 4.46, "PBEsol": 4.68, "RPBE": 3.76}, {"member": "NiAl(110)", "note": "6:4 cells of W:NiAl, with their closest rows 16° apart and strains of up to 2.2%.", "r²SCAN": 4.01, "PBEsol": 4.16, "RPBE": 3.4}, {"member": "Os(0001)", "note": "15:14 cells of Os:W, with their closest rows 11° apart and strains of up to 1.0%.", "r²SCAN": 5.59, "PBEsol": 5.81, "RPBE": 4.84}, {"member": "Pd(111)"}, {"member": "Pd3Si-terminated Pd2Si(0001)", "note": "21:4 cells of W:Pd2Si, with their closest rows 14° apart and strains of up to 1.9%.", "r²SCAN": 3.67, "PBEsol": 3.94, "RPBE": 3.02}, {"member": "Pt(111)"}, {"member": "PtSi(010)", "note": "14:3 cells of W:PtSi, with their closest rows 6° apart and strains of up to 1.8%.", "r²SCAN": 3.74, "PBEsol": 3.96, "RPBE": 3.13}, {"member": "Re(0001)", "note": "15:14 cells of Re:W, with their closest rows 11° apart and strains of up to 0.7%.", "r²SCAN": 5.28, "PBEsol": 5.41, "RPBE": 4.52}, {"member": "Rh(111)", "note": "5:6 cells of W:Rh, with their closest rows 19° apart and strains of up to 1.9%.", "r²SCAN": 5.25, "PBEsol": 5.49, "RPBE": 4.47}, {"member": "Rh2Si-terminated RhSi(101)", "note": "11:3 cells of W:RhSi, with their closest rows 4° apart and strains of up to 2.2%.", "r²SCAN": 3.92, "PBEsol": 4.2, "RPBE": 3.28}, {"member": "RhAl(110)", "note": "11:6 cells of W:RhAl, with their closest rows 9° apart and strains of up to 0.9%.", "r²SCAN": 3.86, "PBEsol": 4.05, "RPBE": 3.26}, {"member": "Ru2Al3(110)", "note": "13:3 cells of W:Ru2Al3, with their closest rows 1° apart and strains of up to 2.0%.", "r²SCAN": 4.46, "PBEsol": 4.63, "RPBE": 3.81}, {"member": "RuAl(110)", "note": "11:6 cells of W:RuAl, with their closest rows 9° apart and strains of up to 0.9%.", "r²SCAN": 4.83, "PBEsol": 5.01, "RPBE": 4.14}, {"member": "Si-terminated CoSi2(111)", "note": "12:7 cells of W:CoSi2, with their closest rows 24° apart and strains of up to 1.4%.", "r²SCAN": 3.89, "PBEsol": 4.07, "RPBE": 3.3}, {"member": "Si-terminated NiSi2(111)", "note": "15:8 cells of W:NiSi2, with their closest rows 5° apart and strains of up to 2.0%.", "r²SCAN": 3.24, "PBEsol": 3.48, "RPBE": 2.78}, {"member": "Ta(110)", "note": "4:4 cells of Ta:W, with their closest rows 0° apart and strains of up to 2.1%.", "r²SCAN": 6.51, "PBEsol": 6.59, "RPBE": 5.71}, {"member": "Ta-terminated rock-salt TaN(111)", "note": "5:6 cells of TaN:W, with their closest rows of metal atoms 19° apart and strains of up to 1.0%. These values are for the TaN's ideal Ta face. The lowest form that we found with N moved out from beneath such a face (1 N, where each plane has 5 sites) is 0.37 J/m² lower in r²SCAN (7% of that interface's work). Parting that form where it has such N takes 4.85 J/m² in r²SCAN, counted to bare TaN that keeps the moved N, and not to the ideal bare face, which mostly lies higher.", "r²SCAN": 5.54, "PBEsol": 5.65, "RPBE": 4.86}, {"member": "TaC(001)", "note": "5:7 cells of TaC:W, with their closest rows of metal atoms 9° apart and strains of up to 0.3%.", "r²SCAN": 3.44, "PBEsol": 3.73, "RPBE": 2.9}, {"member": "TaSi2(0001)", "note": "11:4 cells of W:TaSi2, with their closest rows 11° apart and strains of up to 1.9%.", "r²SCAN": 4.64, "PBEsol": 4.86, "RPBE": 4.04}, {"member": "Ti(0001)", "note": "14:15 cells of Ti:W, with their closest rows 0° apart and strains of up to 1.0%.", "r²SCAN": 5.22, "PBEsol": 5.53, "RPBE": 4.63}, {"member": "Ti-terminated C49 TiSi2(010)", "note": "9:5 cells of W:TiSi2, with their closest rows 0° apart and strains of up to 1.8%.", "r²SCAN": 4.23, "PBEsol": 4.48, "RPBE": 3.7}, {"member": "Ti-terminated TiN(111)", "note": "9:10 cells of TiN:W, with their closest rows of metal atoms 0° apart and strains of up to 0.9%.", "r²SCAN": 5.51, "PBEsol": 5.62, "RPBE": 4.84}, {"member": "TiAl(101)", "note": "12:6 cells of W:TiAl, with their closest rows 0° apart and strains of up to 2.4%. ", "r²SCAN": 4.55, "PBEsol": 4.89, "RPBE": 4.08}, {"member": "TiC(001)", "note": "5:7 cells of TiC:W, with their closest rows of metal atoms 9° apart and strains of up to 1.8%.", "r²SCAN": 3.7, "PBEsol": 4.01, "RPBE": 3.18}, {"member": "TiN(001)", "note": "12:15 cells of TiN:W, with their closest rows of metal atoms 8° apart and strains of up to 1.7%.", "r²SCAN": 2.36, "PBEsol": 2.62, "RPBE": 1.8}, {"member": "TiSi(010)", "note": "9:2 cells of W:TiSi, with their closest rows 4° apart and strains of up to 2.5%.", "r²SCAN": 4.07, "PBEsol": 4.32, "RPBE": 3.51}, {"member": "V(110)", "note": "9:8 cells of V:W, with their closest rows 19° apart and strains of up to 0.1%. ", "r²SCAN": 5.43, "PBEsol": 5.76, "RPBE": 4.89}, {"member": "VSi2(0001)", "note": "10:4 cells of W:VSi2, with their closest rows 4° apart and strains of up to 0.5%.", "r²SCAN": 4.51, "PBEsol": 4.91, "RPBE": 4.03}, {"member": "W-terminated WC(0001)", "note": "14:15 cells of WC:W, with their closest rows of metal atoms 0° apart and strains of up to 1.4%.", "r²SCAN": 5.98, "PBEsol": 6.15, "RPBE": 5.26}, {"member": "W2N(001)", "note": "3:8 cells of W2N:W, with their closest rows of metal atoms 8° apart and strains of up to 2.3%. The nitride's face has taken one more formula unit and rebuilt, with some or all of its N beneath its outer metal plane. Both count as its first layer, so the two facing metal planes are 0.2 to 0.4 Å closer than the spacing that is given.", "r²SCAN": 5.05, "PBEsol": 4.94, "RPBE": 4.32}, {"member": "WSi2(110)", "note": "10:4 cells of W:WSi2, with their closest rows 5° apart and strains of up to 0.5%.", "r²SCAN": 4.71, "PBEsol": 4.96, "RPBE": 4.14}, {"member": "ZrN(001)", "note": "4:6 cells of ZrN:W, with their closest rows of metal atoms 11° apart and strains of up to 1.8%.", "r²SCAN": 2.58, "PBEsol": 2.61, "RPBE": 1.96}, {"member": "ZrSi2(001)", "note": "12:3 cells of W:ZrSi2, with their closest rows 17° apart and strains of up to 2.2%.", "r²SCAN": 3.69, "PBEsol": 3.91, "RPBE": 3.16}]}]}